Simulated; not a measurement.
{"formula": "Li2PtSb", "space_group": "F-43m", "property": "plasma frequency and Fermi velocity", "method": {"name": "r²SCAN", "program": "The DFT code and BoltzTraP2 26.3.1", "known_error": "In our tests on 28 metals, its plasma frequencies missed the measured ones by 13% in the median and were mostly too high, most of all in the magnets Fe and FeSn, at 1.7 and 2.6 times the measured."}, "notes": ["BoltzTraP2 interpolated the bands from 120 irreducible k-points. The sums over the Fermi surface are at 300 K, without spin–orbit coupling. The plasma frequency is Drude's, unscreened. All electrons are taken to have one mean free path λ, which isn't calculated. Correlations that make electrons heavier are left out."], "structure": {"cell": {"a": 6.309}, "sites": [["Li", "4a", 0, 0, 0], ["Li", "4c", 0.25, 0.25, 0.25], ["Pt", "4b", 0.5, 0.5, 0.5], ["Sb", "4d", 0.75, 0.75, 0.75]], "relaxed_in": "r²SCAN", "starting_structure": "a calculated one from the Materials Project"}, "values": {"plasma_frequency_eV": 6.23, "rms_fermi_velocity_1e5_m_per_s": 8.88, "resistivity_times_mean_free_path_1e-16_ohm_m2": 11.6}, "ground_state": {"method": "r²SCAN", "program": "dft", "energy_above_hull_meV_per_atom": 0, "magnetic_order": "none"}, "notes_on_the_results": {"notes": ["On their own k-mesh, these sums have 0.30 states per eV and atom at the Fermi level."]}, "run_times": {"this_property": ["r²SCAN single point with band energies, 3 runs (4 atoms, 9×9×9 k-mesh): from 5 s (bands at 56 k-points) to 12 s (bands at 320 k-points) on 4 vCPUs (AMD EPYC), summing to 25 s.", "BoltzTraP2, band interpolation and Boltzmann transport, 2 runs (4 atoms, 3 bands): 7 s (56 irreducible k-points) and 7 s (120 irreducible k-points) on 4 vCPUs (AMD EPYC).", "Together these used 2.6 vCPU-minutes."]}}